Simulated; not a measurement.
{"formula": "SrNb(PO4)2", "space_group": "C2/m", "property": "altermagnetism and spin splitting", "method": {"name": "r²SCAN", "program": "dft", "known_error": "Its classing of a given order agreed with a second analysis for all 137 antiferromagnets in our tests, so it is as sure as the calculated order and structure."}, "notes": ["These values belong to the calculated collinear order, which may well not be the real one, and another order would have others.", "In the calculated order, spins are opposed in half of the Nb–Nb pairs at 4.89 Å and in all at 5.31 Å. The real crystal's pattern can be another.", "The remaining notes are on the crystal's structure and ground state.", "r²SCAN can choose the wrong magnetic order, or give one to a crystal that really has none."], "caution": "The crystal's structure or ground state is in some doubt; see the notes after the results.", "structure": {"cell": {"a": 8.215, "b": 5.306, "c": 7.538, "beta": 93.9}, "sites": [["Sr", "2a", 0, 0, 0], ["Nb", "2c", 0, 0, 0.5], ["P", "4i", 0.3657, 0, 0.7268], ["O", "4i", 0.2335, 0, 0.5691], ["O", "4i", 0.2978, 0, 0.9069], ["O", "8j", 0.0307, 0.2596, 0.2953]], "relaxed_in": "r²SCAN", "starting_structure": "a calculated one from the Alexandria database"}, "values": {"is_altermagnet": false, "largest_spin_moment_within_a_sphere_μB": 0.46}, "ground_state": {"method": "r²SCAN", "program": "dft", "energy_above_hull_meV_per_atom": 33, "magnetic_order": "antiferromagnetic", "kind_of_order_is_decided_in_this_method": false}, "notes_on_the_results": {"notes": ["It isn't an altermagnet, since a translation takes one spin's atoms to the other's, which makes the two spins' bands the same at every k-point. None of the orders that were searched is one.", "The remaining notes are on the crystal's structure and ground state.", "The crystal's relaxation began in space group P-3m1 with 12 atoms in the primitive cell, and didn't keep that symmetry.", "The magnetic order is undecided, since the states that were compared may fill their orbitals differently.", "Against the structure on which the magnetic orders were first compared, the lowest one's relaxation strains the crystal by up to 10.0% and shifts atoms by up to 0.96 Å.", "Without a U, the gap in r²SCAN of a compound with moments on an open d shell can be several times too narrow."]}}